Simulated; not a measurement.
{"formula": "Ni5Ge", "space_group": "C2/m", "property": "surface energy and work function", "of": {"face": "(1 1 -2)", "termination": "Ni5Ge, with Ni5Ge at 2.03 Å beneath it as cut"}, "method": {"name": "r²SCAN on a slab", "program": "dft", "known_error": "In our r²SCAN tests on four faces of Fe and Ni, work functions were 0.25 to 1.0 eV too low, and Fe's mean surface energy matched measurement; other magnets' are untested."}, "notes": ["The slab was started in the crystal's magnetic order, and no other was tried at the face.", "The surface stress is rough: in our test on one face of a metal, it went from 0.8 to 1.9 N/m with the mesh and the thickness.", "The moments are sizes, for each element's outermost atoms, however deep those lie. Each is within a sphere whose radius is about 0.4 of its atom's shortest bond, so a change in that bond at the face changes the value by that alone.", "The cut breaks 37.4 Ni–Ni (2.45 to 2.51 Å) and 18.7 Ni–Ge (2.48 to 2.51 Å) bonds per nm², for the two new faces together.", "The slab is bare and stoichiometric. A learned potential (PET-OMat) chose its cut and starting positions, from which r²SCAN relaxed it. A reconstruction may have been missed, and no other thickness was tried.", "The remaining notes are on the crystal's structure and ground state.", "r²SCAN can give a metal moments that are too large, or that the real one lacks, and can choose the wrong order."], "values": {"surface_energy_J_per_m2": 1.82, "work_function_eV": 4.93, "tensile_surface_stress_averaged_over_directions_N_per_m": 2.9, "outer_atoms_move_out_from_slab_middle_A": {"Ni": -0.04, "Ge": 0.07}, "moment_within_spheres_of_topmost_atoms_μB": {"Ni": {"least": 0.37, "greatest": 0.72}}, "their_moment_within_spheres_in_the_crystal_μB": {"Ni": 0.42}}, "structure": {"cell": {"a": 7.762, "b": 3.553, "c": 4.955, "beta": 107.41}, "sites": [["Ni", "2a", 0, 0, 0], ["Ni", "4i", 0.3324, 0, 0.6681], ["Ni", "4i", 0.3344, 0, 0.1627], ["Ge", "2c", 0, 0, 0.5]], "relaxed_in": "r²SCAN", "starting_structure": "a calculated one from the Alexandria database", "slab": {"atoms": 36, "thickness_A": 12.2, "surface_cell": {"a": 4.27, "b": 7.52, "gamma": 90.3}}}, "ground_state": {"method": "r²SCAN", "program": "dft", "energy_above_hull_meV_per_atom": 42, "magnetic_order": "ferromagnetic"}, "run_times": {"this_property": ["The learned potential PET-OMat, first guess at the structure, which DFT may not use (6 atoms): 11 s on 4 vCPUs (AMD EPYC).", "The learned potential PET-OMat, screening and relaxations of candidate slabs, 3 runs (at most 96 atoms): from 33 s (1 face) to 1.9 min (14 faces) on 16 vCPUs, summing to 3.6 min.", "r²SCAN relaxation in a fixed cell, 5 runs (spin-polarised, cell with vacuum, 4 steps): from 56 s (18 atoms, 121 k-points) to 3.1 min (36 atoms, 48 k-points) on 16 vCPUs (AMD EPYC), summing to 10 min.", "r²SCAN single point, 10 runs (spin-polarised): from 37 s (6 atoms, 3,584 k-points) to 4.0 min (36 atoms, 88 k-points, cell with vacuum) on 16 vCPUs (AMD EPYC), summing to 20 min.", "Together these used 9.0 vCPU-hours.", "These runs were for 5 cuts of its faces together."]}}